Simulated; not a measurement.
{"formula": "SrCa4P8", "space_group": "C2/m", "property": "electronic permittivity and Born charges", "method": {"name": "HSE06 perturbation theory, with the ions held, on the structure from r²SCAN", "program": "dft", "known_error": "In our tests of HSE06 on 19 crystals without moments, the electronic permittivity was typically 2% from the measured one, and at worst 35% too low."}, "notes": ["The indices and the reflectance, at normal incidence, hold well below the gap and above the vibrations, and the polarisability is by Clausius and Mossotti's relation. A single permittivity is a mean over directions, and the single index and the reflectance follow from the mean electronic permittivity. The principal indices are listed lowest first, and the birefringence is their spread.", "Tensors have x along a and y in the plane of a and b, and a Born tensor is that of the atom at its site's listed position, with a row for each direction of the field. An element's sites are numbered in the structure's order.", "The structure's stability wasn't tested in HSE06.", "The remaining notes are on the crystal's structure and ground state.", "The gap in r²SCAN is typically 20 to 30% too narrow, by our tests."], "caution": "Some of these results are doubtful; see the notes after them.", "values": {"electronic_permittivity": 7.78, "refractive_index": 2.79, "principal_refractive_indices": [2.755, 2.788, 2.823], "birefringence": 0.067, "reflectance_below_the_gap": 0.223, "electronic_polarisability_Å3_per_formula_unit": 49.8, "electronic_permittivity_tensor": [[7.77, 0, 0.01], [0, 7.97, 0], [0.01, 0, 7.59]], "born_charges_e": [{"site": "Sr", "mean": 2.58, "tensor": [[3.38, 0, -0.1], [0, 1.39, 0], [0.06, 0, 2.97]]}, {"site": "Ca1", "mean": 2.47, "tensor": [[1.78, 0, 0.1], [0, 2.68, 0], [0.03, 0, 2.95]]}, {"site": "Ca2", "mean": 2.17, "tensor": [[2.42, 0, 0.02], [0, 2.37, 0], [0, 0, 1.71]]}, {"site": "P1", "mean": -2.56, "tensor": [[-3.16, 0, 0.37], [0, -2.17, 0], [0.53, 0, -2.36]]}, {"site": "P2", "mean": 1.77, "tensor": [[2.16, 0, -0.15], [0, 2.24, 0], [-0.06, 0, 0.91]]}, {"site": "P3", "mean": -2.57, "tensor": [[-2.45, 0.45, -0.14], [0.45, -2.91, 0.33], [-0.27, 0.46, -2.35]]}]}, "structure": {"cell": {"a": 6.993, "b": 11.929, "c": 7.545, "beta": 107.18}, "sites": [["Sr", "2a", 0, 0, 0], ["Ca", "4g", 0, 0.3262, 0], ["Ca", "4h", 0, 0.1645, 0.5], ["P", "4i", 0.2805, 0, 0.7425], ["P", "4i", 0.4486, 0, 0.3386], ["P", "8j", 0.2221, 0.3453, 0.7332]], "relaxed_in": "r²SCAN", "starting_structure": "a calculated one, made by putting other elements into a structure from the Materials Project or the Crystallography Open Database and relaxing it with the learned potential PET-OMat"}, "ground_state": {"method": "r²SCAN", "program": "dft", "energy_above_hull_meV_per_atom": 7, "magnetic_order": "none"}, "notes_on_the_results": {"notes": ["Where the gap without exact exchange is narrow or closed, as it is here, HSE06's electronic permittivity can be far off."]}, "run_times": {"this_property": ["HSE06 single point (13 atoms, 30 k-points): 15 s on 16 vCPUs (AMD EPYC).", "HSE06 DFPT permittivity and Born charges with their ground state (13 atoms, 30 k-points, further k-points of its own for the field's response): 2.7 min on 32 vCPUs (AMD EPYC).", "Together these used 91 vCPU-minutes."]}}